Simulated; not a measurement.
{"formula": "DyCo2Si2", "space_group": "I4/mmm", "property": "orbital make-up of the electronic states", "method": {"name": "r²SCAN, with Löwdin's projections of the states", "program": "our DFT code", "known_error": "In our tests on 61 crystals, our DFT code and VASP agreed within 0.05 eV on a centre and 1 point on a share nine times in ten, but another choice of orbitals often changes a share by 10 to 60% of itself, and typically moves a centre by 0.1 eV, or by 0.3 for an early metal's d and 0.7 for a metal's p."}, "notes": ["Our DFT code projects the states on free atoms' orbitals, made orthogonal by Löwdin's method, and our own script averages over energy, so counts and shares are approximate.", "A shell's centre is the mean energy of the middle 80% of its filled states, over all its element's atoms, and its marks are the means around their 10% and 90% points. Its count includes its share of the bonds, so a formally empty shell has one too.", "Energies are from the Fermi level, and states are counted down to −12 eV, or −17 for Dy 5d and Si 3p. A shell may have gaps between its marks, so its centre is a mean and needn't be a level. Weight in a distant band can pull a mark far out, and the centre too.", "Densities of states are of both spins, and are converged to about 5%, except beside narrow peaks and in dips. Those at the Fermi level are averaged over about 0.1 eV, so beside a steep edge they take in its tail.", "The rest of the states lies in shells that aren't named, such as most elements' outer s, or in no orbital, as between the atoms. Most metals' empty p shells aren't projected on, so their neighbours' counts and shares take in part of that weight.", "The d shell of Dy is wide enough to take in part of the neighbours' states, so its weight in the filled states and at the Fermi level can be too high.", "The remaining notes are on the crystal's structure and ground state.", "Dy is calculated as trivalent, with its 4f electrons held in the core, so their moment and levels are left out. Its PAW file is pslibrary's, regenerated with an added f projector that was set by agreement with VASP."], "values": {"filled_shells": {"Dy 5d": {"electrons_per_atom": 2.3, "centre_eV": -3.15, "lower_mark_eV": -8.5, "upper_mark_eV": -0.5}, "Co 3d": {"electrons_per_atom": 8.0, "centre_eV": -2.18, "lower_mark_eV": -4.0, "upper_mark_eV": -1.0}, "Si 3p": {"electrons_per_atom": 3.0, "centre_eV": -3.79, "lower_mark_eV": -6.5, "upper_mark_eV": -1.6}}, "states_at_the_fermi_level_per_eV_per_atom": 0.43, "mean_states_per_eV_per_atom_in_ranges_from_the_fermi_level": {"−1.5 to 0 eV": 0.76, "−0.3 to 0 eV": 0.36, "0 to 0.3 eV": 0.56, "0 to 1.5 eV": 0.55}, "shares_at_the_fermi_level_percent": {"Co 3d": 54, "Dy 5d": 21, "Si 3p": 16, "the rest": 9}, "states_at_the_fermi_level_per_eV_per_atom_of_its_element": {"Dy 5d": 0.45, "Co 3d": 0.57, "Si 3p": 0.17}}, "structure": {"cell": {"a": 3.846, "c": 9.709}, "sites": [["Dy", "2a", 0, 0, 0], ["Co", "4d", 0, 0.5, 0.25], ["Si", "4e", 0, 0, 0.3707]], "relaxed_in": "r²SCAN", "starting_structure": "a measured one from the Crystallography Open Database"}, "ground_state": {"method": "r²SCAN", "program": "our DFT code", "energy_above_hull_meV_per_atom": 0, "magnetic_order_without_4f_moments": "none"}, "notes_on_the_results": {"notes": ["Within 1.5 eV of the Fermi level the density of states, per eV and atom and averaged over about 0.1 eV, is highest (1.69) at the lower end of that range. Within 1.5 eV of the Fermi level it is lowest (0.24) at the upper end of that range."]}, "run_times": {"this_property": ["Our DFT code, r²SCAN single point with density of states (5 atoms, 10×10×10 k-mesh, 18×18×18 k-mesh for the density of states): 32 s on 4 vCPUs (AMD EPYC)."]}}